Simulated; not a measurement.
{"formula": "TiMnCoGe", "space_group": "F-43m", "property": "band gap under pressure", "method": {"name": "r²SCAN, from cells of slightly less and more volume with the shape and atoms relaxed, at 0 K", "program": "dft", "known_error": "In our tests of r²SCAN on nine mostly stiff crystals without moments, the gap's dE/d ln V was on average 1.0 eV from the measured one and its dE/dP 7 meV per GPa, though a soft crystal's error per GPa can be many times that."}, "notes": ["The remaining notes are on the crystal's structure and ground state.", "r²SCAN puts the magnetic metals Cr, Fe and Co too low in energy beside many of their compounds, so one that has been made can seem unstable, most of all where that element is among its competing phases.", "In an intermetallic compound, boride, carbide or silicide of a transition metal, the gap in r²SCAN can be too wide as well as too narrow."], "caution": "Some of these results are doubtful; see the notes after them.", "values": {"gap_slope_with_pressure_meV_per_GPa": 4.0, "gap_slope_with_log_volume_eV": -0.88, "least_direct_gap_slope_with_log_volume_eV": -0.32, "hydrostatic_bulk_modulus_GPa": 221}, "structure": {"cell": {"a": 5.768}, "sites": [["Ti", "4a", 0, 0, 0], ["Mn", "4c", 0.25, 0.25, 0.25], ["Co", "4d", 0.75, 0.75, 0.75], ["Ge", "4b", 0.5, 0.5, 0.5]], "relaxed_in": "r²SCAN", "starting_structure": "a calculated one from the Open Quantum Materials Database"}, "ground_state": {"method": "r²SCAN", "program": "dft", "energy_above_hull_meV_per_atom": 172, "band_gap_eV": 0.34, "magnetic_order": "none"}, "notes_on_the_results": {"notes": ["With 1% less and more volume (steps of 0.01 in ln V), and the shape and atoms relaxed, the pressure changes by +2.26 and −2.16 GPa, which is a bulk modulus of 221 GPa.", "The r²SCAN gap changes by +9 meV when squeezed and by −9 meV when stretched, so dE/d ln V is −0.88 eV and dE/dP is 4.0 meV per GPa.", "The least direct gap changes by +3 meV when squeezed and by −3 meV when stretched, so its dE/d ln V is −0.32 eV and its dE/dP is 1.5 meV per GPa.", "A slope of under 1 eV in the volume is within the method's error, so even its sign is unsure."]}, "run_times": {"this_property": ["r²SCAN relaxation in a fixed cell, 3 runs (4 atoms, 9×9×9 k-mesh, 1 step): 7 s each on 4 vCPUs (AMD EPYC), summing to 21 s.", "r²SCAN single point with band energies, 3 runs (4 atoms, bands at 33 k-points): from 5 s to 6 s (both of those: 8×8×8 k-mesh) on 4 vCPUs (AMD EPYC), summing to 16 s.", "Together these used 2.5 vCPU-minutes."]}}